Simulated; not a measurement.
{"formula": "SrCu2O2", "space_group": "I4_1/amd", "property": "effective masses", "method": {"name": "r²SCAN without spin–orbit coupling or phonons, as the bare bands' conductivity masses, averaged over each edge's carriers at 300 K", "program": "The DFT code and BoltzTraP2 26.3.1", "known_error": "In our tests against HSE06 with spin–orbit coupling, r²SCAN's mean masses were 8% off for the electrons of 12 semiconductors and 13% off for the holes of nine, which were mostly too light."}, "notes": ["A carrier's mass is the harmonic mean over directions.", "The distance to the next band is the least at one k-point, among the states within 0.1 eV of the edge.", "The remaining notes are on the crystal's structure and ground state.", "r²SCAN binds monovalent Cu in oxides too weakly against divalent Cu and the metal, by about 0.1 eV for each Cu atom in our test against measurement. So it makes Cu₂O unstable against CuO and Cu, though the real one is stable.", "r²SCAN puts Cu's and Ag's filled d levels too high, so such a compound's gap is typically 0.8 to 1.5 eV too narrow, and can close."], "structure": {"origin_choice": 2, "cell": {"a": 5.458, "c": 9.796}, "sites": [["Sr", "4a", 0, 0.75, 0.125], ["Cu", "8d", 0, 0, 0.5], ["O", "8e", 0, 0.25, 0.1251]], "relaxed_in": "r²SCAN", "starting_structure": "a calculated one from the Materials Project"}, "values": {"electron_mass_mₑ": 0.46, "electron_masses_by_direction_mₑ": {"in the ab plane": 0.43, "along c": 0.55}, "electron_density_of_states_mass_mₑ": 0.45, "effective_density_of_conduction_states_at_300_K_per_cm3": 7.6e+18, "conduction_bottom_at": "Γ", "distance_to_the_next_conduction_band_eV": 0.01, "hole_mass_mₑ": 1.8, "hole_masses_by_direction_mₑ": {"in the ab plane": 1.4, "along c": 5.2}, "hole_density_of_states_mass_mₑ": 3.4, "effective_density_of_valence_states_at_300_K_per_cm3": 1.6e+20, "valence_top_at": "Γ", "distance_to_the_next_valence_band_eV": 0.0}, "ground_state": {"method": "r²SCAN", "program": "dft", "energy_above_hull_meV_per_atom": 29, "magnetic_order": "none"}, "notes_on_the_results": {"notes": ["Two bands meet at the valence top."]}, "run_times": {"this_property": ["r²SCAN single point with band energies, 5 runs (10 atoms, 75 k-points): from 3 s (bands at 1 k-point) to 21 s (bands at 103 k-points) on 4 vCPUs, summing to 58 s.", "r²SCAN single point with band energies, 2 runs (10 atoms, 75 k-points, bands at 320 k-points): 12 to 17 s each on 16 vCPUs (Intel Xeon).", "BoltzTraP2, band interpolation and Boltzmann transport (10 atoms, 7 bands, 295 irreducible k-points): 16 s on 4 vCPUs (AMD EPYC).", "Together these used 13 vCPU-minutes."]}}